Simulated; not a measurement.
{"title": "The residual resistivity of TaSi2 (C40) with vacancies on sites of Si, 3.2 for each 100 of all its sites, which is 5% of its Si sites", "composition, at.%": {"Ta": 34.4, "Si": 65.6}, "the perfect crystal": "TaSi2 (C40), P6_222 (180)", "series": ["The residual resistivity of TaSi2 (C40) with vacancies on sites of Si", "The residual resistivity of TaSi2 (C40) with defects, about 3 for each 100 of all the crystal's sites", "The residual resistivity of silicides with vacancies on sites of Si, about 3 for each 100 of all the crystal's sites"], "method": "The Kubo–Greenwood formula, summed by our own script on the levels and velocities of plane-wave PAW DFT in VASP 6.6.1, in r²SCAN, PBEsol and LDA, all on structures that PBEsol relaxed at 400 eV on 2×2×2 k-points. Each method has one self-consistent run on each cell, on 8 other inequivalent k-points, at 400 eV, with a Gaussian smearing of 0.1 eV and the PBE PAW datasets Si and Ta. The runs have no spin, and no moments were tried. A periodic cell conducts perfectly by itself, so each one's conductivity, as a mean over directions, was summed with an added scattering rate η of 0.1 to 0.5 eV (a Lorentzian's half width), and fitted to 1/(ρ + aη) + cη. The result is the cells' mean ρ, and the extrapolation is our own. The atoms are at rest, so it leaves out phonons, as well as grain boundaries, surfaces, spin–orbit coupling and localisation beyond the cell.", "structures found by": "Three supercells of different shapes each had 63 Ta and 126 Si sites. In each, 6 random Si atoms were taken out. Each cell was shaken and relaxed on the learned potential PET-MAD, and PBEsol then relaxed its atoms and its cell. The disorder is frozen in, and wasn't annealed. We didn't calculate whether the crystal would hold so much, or would hold it in this form, so a real film may instead have other defects, clusters or a second phase.", "our tests": "We compared about 680 of our results with about 3 defects for each 100 sites, in PBEsol, with the dilute limit by another method and program, which they needn't match exactly. In hosts with ample carriers, about 530 defects with no spin gave a median of 0.99 times that limit, with four fifths between 0.78 and 1.22 times, and all between 0.3 and 2.5. Another 70 weak scatterers, whose limit is under 5 µΩ·cm, gave 0.8 to 2.3 times, and 34 that were run with spin 0.2 to 1.9. In semimetals and other hosts with few carriers, 46 gave 0.1 to 3.3 times. That leaves out the cases that we call unresolved and ten whose guests lay in another place, and no larger amount was compared. The functionals share these errors, so their spread is no bound on them.", "lab check": "This method narrowly passed its lab check on crystals. r²SCAN (or PBEsol, for three with moments) was off by a factor of 1.32 on average, where our limit for passing is 1.35, against the measured residual resistivities of 21 crystals with 2 to 26% of vacancies or solutes. It gave 0.6 to 1.3 times the measured value, but 3.5 times for one nitride whose perfect crystal is unstable. It put in the right order all ten pairs that differ only in amount, and whose measured values differ by over 20%. None had interstitials or exchanged atoms, and none was of NiAl, TiN, Ru, Mo, Rh or Ir.", "results": {"r²SCAN": {"the residual resistivity, in µΩ·cm": 107, "the same from each cell alone, µΩ·cm": [105, 113, 102], "the same from η of 0.2 to 0.6 eV, µΩ·cm": 115, "the same for the perfect crystal, which should give zero, µΩ·cm": 5.6, "states at the Fermi level, per eV and atom": 0.29, "the perfect crystal's states there": 0.34}, "PBEsol": {"the residual resistivity, in µΩ·cm": 106, "the same from each cell alone, µΩ·cm": [105, 112, 101], "the same from η of 0.2 to 0.6 eV, µΩ·cm": 114, "the same for the perfect crystal, which should give zero, µΩ·cm": 6.5, "states at the Fermi level, per eV and atom": 0.3, "the perfect crystal's states there": 0.38}, "LDA": {"the residual resistivity, in µΩ·cm": 106, "the same from each cell alone, µΩ·cm": [105, 113, 101], "the same from η of 0.2 to 0.6 eV, µΩ·cm": 115, "the same for the perfect crystal, which should give zero, µΩ·cm": 6.4, "states at the Fermi level, per eV and atom": 0.31, "the perfect crystal's states there": 0.37}}, "the methods' range, as % of their mean": 1, "the resistivity over the number of defects for each 100 of all the sites, µΩ·cm": {"r²SCAN": 34, "PBEsol": 33, "LDA": 33}, "each element's rough share of the states at the Fermi level within the atoms' spheres, in r²SCAN, %": {"Ta": 84, "Si": 16}, "the relaxed cells, in PBEsol": {"density, g/cm³": 9.1, "the perfect crystal's density, g/cm³": 9.16, "swelling over the perfect crystal with as many sites, % by volume (unsure by 0.5 points or more)": -0.5, "the largest principal strain of any cell against the perfect crystal, at equal volumes, % (unsure by up to 2 points)": 0.2, "rms move of the atoms from their sites, Å": 0.05, "shortest and typical distance from an atom of the first element to the nearest of the second, Å": {"Ta–Ta": [3.14, 3.2], "Ta–Si": [2.55, 2.59], "Si–Si": [2.47, 2.55]}}, "the first cell": {"vectors, Å": [[-11.89, 4.116, 0.0], [2.378, 4.114, -13.117], [-7.134, -12.346, -6.56]], "atoms, Å": [["Si", -9.53, -1.3, -16.4], ["Si", -13.15, -0.66, -14.29], ["Si", -13.02, -4.75, -5.49], ["Si", -12.0, -2.71, -16.38], ["Si", -8.28, -3.46, -14.19], ["Si", -13.15, -7.57, -5.45], ["Si", -7.13, -5.34, -9.83], ["Si", -10.75, -4.78, -7.63], ["Si", -8.25, -4.74, -11.98], ["Si", -9.51, -6.91, -9.84], ["Si", -5.89, -7.59, -7.63], ["Si", -8.37, -7.57, -12.02], ["Si", -4.66, -1.39, -16.38], ["Si", -8.37, -0.67, -14.2], ["Si", -8.27, -4.75, -5.49], ["Si", -7.11, -2.8, -16.39], ["Si", -3.49, -3.46, -14.29], ["Si", -8.37, -7.58, -5.48], ["Si", -13.11, -0.61, -7.6], ["Si", -10.6, -0.69, -11.95], ["Si", -11.8, -2.72, -9.86], ["Si", -8.26, -3.36, -7.76], ["Si", -10.73, -3.43, -12.0], ["Si", -9.52, -1.3, -3.29], ["Si", -10.76, 3.45, -14.23], ["Si", -10.75, -0.63, -5.49], ["Si", -11.9, -2.81, -3.26], ["Si", -5.88, 0.64, -14.2], ["Si", -10.73, -3.44, -5.46], ["Si", -14.25, -1.32, -9.81], ["Si", -6.01, -4.74, -7.68], ["Si", -3.53, -4.75, -12.05], ["Si", -4.76, -6.9, -9.83], ["Si", -13.02, -3.44, -7.68], ["Si", -15.51, -3.45, -12.03], ["Si", -14.34, -1.36, -3.34], ["Si", -3.58, -0.7, -14.24], ["Si", -3.52, -4.78, -5.45], ["Si", -10.66, 0.62, -14.17], ["Si", -15.53, -3.46, -5.4], ["Si", -4.85, -1.4, -9.86], ["Si", -8.36, -0.73, -7.72], ["Si", -5.93, -0.7, -11.99], ["Si", -3.47, -3.47, -7.61], ["Si", -6.05, -3.42, -11.93], ["Si", -4.75, -1.31, -3.27], ["Si", -5.99, 3.45, -14.21], ["Si", -5.91, -0.67, -5.47], ["Si", -7.15, -2.82, -3.28], ["Si", -1.11, 0.67, -14.25], ["Si", -6.01, -3.45, -5.47], ["Si", -7.14, 2.81, -9.84], ["Si", -10.7, 3.44, -7.65], ["Si", -8.28, 3.46, -12.03], ["Si", -9.53, 1.26, -9.83], ["Si", -5.89, 0.65, -7.62], ["Si", -8.39, 0.63, -11.98], ["Si", -7.2, 2.82, -3.36], ["Si", -10.75, 3.46, -1.1], ["Si", -9.49, 1.36, -3.31], ["Si", -5.9, 0.65, -1.09], ["Si", -8.36, 0.73, -5.49], ["Si", -11.88, 2.79, -9.83], ["Si", -3.63, -0.67, -7.67], ["Si", -1.15, -0.67, -12.04], ["Si", -2.37, -2.81, -9.85], ["Si", -10.67, 0.62, -7.68], ["Si", -13.12, 0.63, -12.07], ["Si", -11.9, 2.75, -3.3], ["Si", -3.61, -0.66, -1.09], ["Si", -1.15, -0.78, -5.45], ["Si", -2.32, -2.83, -3.35], ["Si", -8.28, 4.78, -14.23], ["Si", -2.38, 2.8, -9.84], ["Si", -6.04, 3.46, -7.61], ["Si", -3.52, 3.45, -12.02], ["Si", -4.75, 1.29, -9.82], ["Si", -1.13, 0.63, -7.63], ["Si", -3.63, 0.63, -12.03], ["Si", -9.5, -9.55, -9.84], ["Si", -13.15, -8.9, -7.68], ["Si", -10.65, -8.88, -12.02], ["Si", -4.76, 1.32, -3.27], ["Si", -1.13, 0.66, -1.1], ["Si", -3.61, 0.65, -5.47], ["Si", -11.88, -5.41, -16.4], ["Si", -15.51, -4.78, -14.22], ["Si", -13.02, -4.77, -18.59], ["Si", -7.16, 5.42, -9.8], ["Si", -10.66, -7.57, -14.2], ["Si", -6.0, 4.77, -12.01], ["Si", -11.9, -5.41, -9.83], ["Si", -15.5, -4.75, -7.63], ["Si", -13.02, -4.77, -12.03], ["Si", -14.28, -6.95, -9.87], ["Si", -10.66, -7.57, -7.65], ["Si", -13.22, -7.62, -12.03], ["Si", -9.52, 6.93, -9.84], ["Si", -8.37, -8.89, -14.21], ["Si", 1.25, 3.47, -12.02], ["Si", 0.0, 1.3, -9.84], ["Si", -8.29, 4.71, -7.57], ["Si", -10.75, 4.77, -12.03], ["Si", -16.65, -5.42, -9.83], ["Si", -8.37, -8.88, -7.65], ["Si", -5.91, -8.9, -12.03], ["Si", -7.12, -11.05, -9.86], ["Si", -15.42, -7.57, -7.65], ["Si", -10.64, 4.71, -5.49], ["Si", -5.99, -4.74, -14.16], ["Si", -5.86, -8.87, -5.39], ["Si", -4.65, -6.83, -16.43], ["Si", -13.07, -3.42, -14.24], ["Si", -15.47, -3.42, -18.57], ["Si", -7.11, -5.42, -16.38], ["Si", -10.76, -4.76, -14.2], ["Si", -8.28, -4.77, -18.57], ["Si", -9.51, -6.91, -16.39], ["Si", -5.88, -7.56, -14.24], ["Si", -1.24, 4.77, -12.02], ["Ta", -15.44, -6.16, -5.49], ["Ta", -10.69, -2.07, -14.2], ["Ta", -9.52, -4.1, -16.39], ["Ta", -10.7, -6.17, -12.02], ["Ta", -8.32, -6.18, -7.65], ["Ta", -7.14, -8.22, -9.84], ["Ta", -10.7, -6.18, -5.45], ["Ta", -5.95, -2.05, -14.2], ["Ta", -4.81, -4.12, -16.39], ["Ta", -13.09, -2.06, -12.03], ["Ta", -10.69, -2.07, -7.65], ["Ta", -9.56, -4.19, -9.83], ["Ta", -13.06, -2.09, -5.48], ["Ta", -8.31, 2.05, -14.2], ["Ta", -7.12, -0.01, -16.39], ["Ta", -5.94, -6.18, -12.02], ["Ta", -3.58, -6.18, -7.64], ["Ta", -14.27, -4.12, -9.85], ["Ta", -5.95, -6.17, -5.5], ["Ta", -13.05, 2.04, -14.22], ["Ta", -11.84, 0.02, -16.4], ["Ta", -8.33, -2.06, -12.04], ["Ta", -5.93, -2.06, -7.64], ["Ta", -4.71, -4.13, -9.83], ["Ta", -8.34, -2.05, -5.46], ["Ta", -3.55, 2.05, -14.21], ["Ta", -4.76, -4.05, -3.29], ["Ta", -10.71, 2.06, -12.03], ["Ta", -8.31, 2.04, -7.69], ["Ta", -7.09, 0.08, -9.81], ["Ta", -10.71, 2.04, -5.49], ["Ta", -8.32, 2.05, -1.09], ["Ta", -7.13, 0.0, -3.28], ["Ta", -3.57, -2.06, -12.04], ["Ta", -13.07, 2.05, -7.67], ["Ta", -11.92, 0.01, -9.85], ["Ta", -3.61, -2.04, -5.47], ["Ta", 1.19, 2.07, -14.2], ["Ta", -11.9, -0.02, -3.27], ["Ta", -5.95, 2.05, -12.01], ["Ta", -3.56, 2.07, -7.65], ["Ta", -2.38, -0.02, -9.84], ["Ta", -5.91, 2.04, -5.46], ["Ta", -10.7, -10.28, -7.65], ["Ta", -2.37, 0.01, -3.28], ["Ta", -8.32, 6.18, -12.02], ["Ta", -13.08, -6.16, -14.22], ["Ta", -4.76, 4.12, -9.83], ["Ta", -15.47, -6.14, -12.02], ["Ta", -13.1, -6.18, -7.65], ["Ta", -11.88, -8.23, -9.84], ["Ta", -1.19, 2.05, -12.03], ["Ta", 1.18, 2.06, -7.66], ["Ta", -9.52, 4.11, -9.85], ["Ta", -1.19, 2.04, -5.47], ["Ta", -17.83, -6.17, -7.65], ["Ta", -9.52, 4.13, -3.26], ["Ta", -5.96, -6.18, -18.59], ["Ta", -3.59, -6.16, -14.2], ["Ta", -14.27, -4.18, -16.4], ["Ta", -10.7, -6.18, -18.58], ["Ta", -8.33, -6.16, -14.2], ["Ta", -7.13, -8.23, -16.4]]}, "run_times": ["relaxations with the learned potential PET-MAD, and not DFT, 4 runs (183 to 189 atoms): 16 to 24 s each on 4 vCPUs (AMD EPYC, Intel Xeon).", "PBEsol relaxation, in VASP, 4 runs (183 to 189 atoms): 572 to 830 s each on 32 vCPUs (AMD EPYC).", "r²SCAN single point with optical matrix elements, in VASP, 6 runs (183 to 189 atoms): 1,125 to 1,255 s each on 32 vCPUs (AMD EPYC, Intel Xeon).", "PBEsol single point with optical matrix elements, in VASP, 6 runs (183 to 189 atoms): 645 to 1,114 s each on 32 vCPUs (AMD EPYC, Intel Xeon).", "LDA single point with optical matrix elements, in VASP, 6 runs (183 to 189 atoms): 463 to 1,796 s each on 32 vCPUs (AMD EPYC)."]}